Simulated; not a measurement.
{"subject": "InGaZnO₄ with Tl on 6.25% of the In sites (7.7×10²⁰ cm⁻³)", "series": ["Dopants on 6.25% of the In sites of InGaZnO₄ (7.7×10²⁰ cm⁻³)", "Tl on In in InGaZnO₄"], "host": {"name": "InGaZnO₄", "space_group": "R3m", "conventional_vectors_ang": {"a": [-1.655, 2.867, 0.0], "b": [3.311, 0.0, 0.0], "c": [0.0, 0.0, -25.765]}, "about": "Its lattice was relaxed beforehand in our DFT code, with r²SCAN. It's a crystal with its Ga and Zn in separate layers. Real IGZO has those mixed, and in transistors is mostly amorphous.", "conduction_edge_at": "Γ", "valence_edge_at": "0.33 of the way from Γ to Z"}, "cell": {"about": "One neutral dopant in a periodic cell with the undoped lattice, so the dopants form an ordered array, all of them substitutional, with no pairs, clusters or compensating defects. It doesn't show whether so much can be dissolved, or how much of it would be active in a real sample. In particular, one neutral dopant can't form a negative DX centre by taking another's electron.", "formula": "Zn16In15Ga16O64Tl", "nearest_dopants_apart_ang": 11.5, "vectors_ang": [[-6.621, 3.823, 8.588], [6.621, 3.823, 8.588], [0.0, 7.646, -8.588]]}, "structure": {"method": "r²SCAN in VASP 6.6.1 (our patched build), on a k-mesh of 3×3×3, through Γ, with our own optimiser. PBEsol first relaxed 6 starts with no symmetry in a cell of 63 atoms: the dopant on its site, with its neighbours moved out or in, with a bond broken in either of two ways, and shaken. r²SCAN then relaxed the lowest few there, each with the symmetry that it nearly had, and the best once more with no symmetry and a bond stretched. The lowest, and up to three others that might be lower at this concentration, were then relaxed in this cell. A form with less symmetry is taken only if it's lower by about 0.03 eV. In r²SCAN, a dopant whose valence differs from the replaced atom's began with a moment, and unless one is given lost it, or was lower without it. A hybrid's own relaxation, which wasn't run, might trap a carrier that this leaves free.", "site": "In site, beside 6 O", "point_group": "3m", "keeps_the_site's_symmetry": true, "dopant's_move_ang": 0.03, "bonds_ang": ["O 2.261", "O 2.261", "O 2.261", "O 2.274", "O 2.274", "O 2.274"], "the_replaced_atom's_bonds_ang": ["O 2.185", "O 2.185", "O 2.185", "O 2.191", "O 2.191", "O 2.191"], "atoms_near_the_dopant_ang": ["Tl 0.000 0.000 0.000", "O 1.730 0.999 1.060", "O 0.000 -1.997 1.060", "O -1.730 0.999 1.060", "O 1.720 -0.993 -1.107", "O 0.000 1.986 -1.107", "O -1.720 -0.993 -1.107", "O 0.000 0.000 -3.030", "In 1.665 2.884 -0.024", "In -1.665 -2.884 -0.024", "In -1.666 2.884 -0.024", "In -3.330 0.001 -0.024", "In 1.664 -2.884 -0.024", "In 3.330 0.001 -0.024", "O 0.000 0.000 3.556", "Zn 1.665 0.961 3.025", "Zn 0.000 -1.922 3.025", "Zn -1.665 0.961 3.025", "Ga 1.659 -0.958 -3.056", "Ga 0.000 1.916 -3.056", "Ga -1.659 -0.958 -3.056", "O 3.318 -1.916 1.036", "O 0.000 3.831 1.036", "O -3.318 -1.916 1.036", "O 3.315 1.914 -1.102", "O 0.000 -3.828 -1.102", "O -3.315 1.914 -1.102"]}, "lattice_strain": {"method": "r²SCAN in VASP 6.6.1 (our patched build): the doped cell's stress, less the undoped cell's and corrected for the plane waves' cutoff and the forces left on its atoms, over the host's stiffness. This is the strain that would free the cell, to first order, averaged over the dopant's orientations. It includes the free carriers' own effect. The bands below are at the undoped lattice, and the gap's further change is the undoped host's under this strain, in r²SCAN.", "known_error": "Against measured lattices, for 17 dopants in Si, Ge, diamond, GaAs, GaSb and two oxides, the median error in the strain over the dopants' density was 0.25 Å³, or 9%, with every sign right, which passed our check. In those oxides, Nb's in SrTiO₃ was 1% too large, and Sn's in In₂O₃ 37% too small. It has no layered host.", "mean_linear_strain_percent": 0.097, "by_axis_percent": {"across c": 0.128, "along c": 0.035}, "linear_strain_over_the_dopants'_density_ang3": 1.26, "gap's_further_change_eV": -0.01}, "bands": {"method": "Each method is a self-consistent run in VASP 6.6.1 (our patched build) on the structure above, with a Gaussian smearing of 0.08 eV and no spin–orbit coupling. Our own script unfolds its orbitals by projecting them on the host's Bloch states. A doped cell's band edge is where most of the weight of the host's edge state has gone, so the dopant's own states may lie in the gap beyond it. Where the dopant splits degenerate states, an edge or valley is the mean of those that fold onto one k-point of the cell. Changes are from the same cell with no dopant, and an edge's own shift is against the mean potential at the cores of the host's atoms beyond the dopant's neighbours. A share on an atom is that of the weight within all the atoms' spheres. Carriers count as free where over half of their orbital (or 35%, if that gives a whole number of them) lies on the host's few states nearest the edge, or nearly all on its nearest dozen, and the edge itself holds some. Two filled orbitals that share one such state evenly count as one. The plane waves reach 430 eV, with the PAW files Ga_d_GW, In_d_GW, O_GW, Tl_d_GW and Zn_GW. The array folds host states near the conduction edge onto each other, and the dopant's self-consistent potential mixes them. The scattering potential is the root-mean-square matrix element between those that first become nearly level, about 1.09 eV from the edge and 0.60 Å⁻¹ apart, times the cell's volume. Where a second band is nearly level at the same wavevector, the mean includes the element with it too, which may be zero by symmetry. In the Born approximation the rate of scattering between them goes as its square. It isn't a mobility, and says nothing of scattering between other states. It's left out where the dopant mixes them strongly with further levels.", "known_error": "For 11 isovalent dopants in tetrahedral hosts and In₂O₃, HSE06's change of gap, with the lattice free, always had the measured sign, and a median error of 0.02 eV, or 18% (15 to 34% in the meta-GGAs). It missed our check on the differences between one host's dopants. In our tests on F in ZnO and Al in Si, a cutoff of 620 eV with finer grids moved the meta-GGAs' change of gap, Fermi level and mass by at most 1%. For Al in 54 atoms of Si, a finer k-mesh moved HSE06's by 3%, 1% and under 1%. The array's shape matters. For 147 dopants in two shapes of cell, scaled to one concentration, r²SCAN's change of gap differed by a median of 0.012 eV (28% of it), and for one in ten by over 0.04 eV, or more than its own size. ", "r²SCAN, a meta-GGA": {"k_mesh": "3×3×3, through Γ", "spin": "It was run without spin.", "outcome": "It gives no free carriers.", "undoped_gap_eV": 1.746, "gap_change_eV": -0.073, "conduction_edge": {"shift_eV": -0.07, "weight_kept_percent": 98, "on_the_dopant_percent": 4.6}, "valence_edge": {"shift_eV": 0.003, "weight_kept_percent": 100, "on_the_dopant_percent": 0.1}, "gap_between_the_cell's_filled_and_empty_bands_at_the_k_points_run_eV": 1.672, "conduction_band_at_the_level_that_one_electron_for_each_dopant_would_reach": {"slope_over_the_undoped_band's": 0.94, "with_only_the_seven_nearest_put_down_to_the_array": 0.93, "with_the_array's_own_slowing": 0.9, "weight_kept_percent": 92, "on_the_dopant_percent": 8.9, "mostly_in_its_shell": "s", "on_the_replaced_atom_when_undoped_percent": 1.8}, "scattering_potential_for_electrons_eV_ang3": 130.0}, "TASK, a meta-GGA made for band gaps": {"k_mesh": "3×3×3, through Γ", "spin": "It was run without spin.", "outcome": "It gives no free carriers.", "undoped_gap_eV": 2.672, "gap_change_eV": -0.141, "conduction_edge": {"shift_eV": -0.138, "weight_kept_percent": 95, "on_the_dopant_percent": 9.3}, "valence_edge": {"shift_eV": 0.003, "weight_kept_percent": 100, "on_the_dopant_percent": 0.1}, "gap_between_the_cell's_filled_and_empty_bands_at_the_k_points_run_eV": 2.531, "conduction_band_at_the_level_that_one_electron_for_each_dopant_would_reach": {"slope_over_the_undoped_band's": 0.83, "with_only_the_seven_nearest_put_down_to_the_array": 0.79, "with_the_array's_own_slowing": 0.66, "weight_kept_percent": 70, "on_the_dopant_percent": 22.0, "mostly_in_its_shell": "s", "on_the_replaced_atom_when_undoped_percent": 1.7}}, "LAK, a meta-GGA made for gaps and bonding": {"k_mesh": "3×3×3, through Γ", "spin": "It was run without spin.", "outcome": "It gives no free carriers.", "undoped_gap_eV": 1.978, "gap_change_eV": -0.083, "conduction_edge": {"shift_eV": -0.08, "weight_kept_percent": 98, "on_the_dopant_percent": 5.4}, "valence_edge": {"shift_eV": 0.003, "weight_kept_percent": 100, "on_the_dopant_percent": 0.1}, "gap_between_the_cell's_filled_and_empty_bands_at_the_k_points_run_eV": 1.895, "conduction_band_at_the_level_that_one_electron_for_each_dopant_would_reach": {"slope_over_the_undoped_band's": 0.93, "with_only_the_seven_nearest_put_down_to_the_array": 0.92, "with_the_array's_own_slowing": 0.87, "weight_kept_percent": 90, "on_the_dopant_percent": 11.0, "mostly_in_its_shell": "s", "on_the_replaced_atom_when_undoped_percent": 1.8}, "scattering_potential_for_electrons_eV_ang3": 150.0}, "no_result": {"HSE06": "It wasn't run in this cell."}, "agreement": "The methods agree on the number of free carriers. At the undoped lattice the gap narrows in r²SCAN, TASK and LAK."}, "run_times": ["PBEsol relaxation of a doped cell in VASP, 6 runs (63 atoms): 272 to 1,534 s each on 8 vCPUs (AMD EPYC, Intel Xeon).", "r²SCAN relaxation of a doped cell in VASP, 3 runs (63 to 112 atoms): 1,644 to 2,916 s each on 32 vCPUs (AMD EPYC).", "r²SCAN bands of the doped cell in VASP (112 atoms): 1,445 s on 32 vCPUs (AMD EPYC).", "r²SCAN bands of the undoped cell in VASP (112 atoms): 1,329 s on 32 vCPUs (Intel Xeon).", "TASK bands of the doped cell in VASP (112 atoms): 2,244 s on 32 vCPUs (AMD EPYC).", "TASK bands of the undoped cell in VASP (112 atoms): 3,031 s on 32 vCPUs (AMD EPYC).", "LAK bands of the doped cell in VASP (112 atoms): 1,700 s on 32 vCPUs (AMD EPYC).", "LAK bands of the undoped cell in VASP (112 atoms): 1,080 s on 32 vCPUs (Intel Xeon).", "r²SCAN stress of the doped cell in VASP (112 atoms): 3,784 s on 32 vCPUs (Intel Xeon).", "r²SCAN stress of the undoped cell in VASP (112 atoms): 1,818 s on 32 vCPUs (AMD EPYC)."]}